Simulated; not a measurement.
{"formula": "Na2LaPuSe4", "space_group": "P2/m", "property": "orbital make-up of the electronic states", "method": {"name": "r²SCAN+rVV10, with Löwdin's projections of the states", "program": "our DFT code", "known_error": "In our tests on 61 crystals, our DFT code and VASP agreed within 0.05 eV on a centre and 1 point on a share nine times in ten, but another choice of orbitals often changes a share by 10 to 60% of itself, and typically moves a centre by 0.1 eV, or by 0.3 for an early metal's d and 0.7 for a metal's p."}, "notes": ["Our DFT code projects the states on free atoms' orbitals, made orthogonal by Löwdin's method, and our own script averages over energy, so counts and shares are approximate.", "A shell's centre is the mean energy of the middle 80% of its filled states, over all its element's atoms, and its marks are the means around their 10% and 90% points. Its count includes its share of the bonds, so a formally empty shell has one too.", "In reality the 5f states of Pu are much changed by spin–orbit coupling and by correlation, which are left out, so their figures are only a rough guide.", "The shares of the highest filled and the lowest empty state are means over any states that are degenerate with them. Those within 0.3 eV can differ, since a flatter band nearby can outweigh that state.", "The rest of the states lies in shells that aren't named, such as most elements' outer s, or in no orbital, as between the atoms. Most metals' empty p shells aren't projected on, so their neighbours' counts and shares take in part of that weight.", "The d shells of La and Pu are wide enough to take in part of the neighbours' states, so their weight in the filled states can be too high.", "The f shell of La is empty in the free atom, so its count is mixed in from other states, and its weight in the filled states depends much on the projection.", "These states are calculated without spin–orbit coupling, which would split Se 4p.", "The remaining notes are on the crystal's structure and ground state.", "A partly filled 5f shell has several states in r²SCAN, and a calculation can end in one that is up to 0.1 eV per atom above the lowest, with another gap and another ranking of the magnetic orders.", "r²SCAN puts the filled 5f levels of plutonium too high and the empty ones too low, so the real gap may be much wider than r²SCAN's.", "With spin–orbit coupling a gap in r²SCAN+rVV10 is usually too narrow, so it needn't be nearer the real one than the gap without.", "r²SCAN+rVV10 can choose the wrong magnetic order, or give one to a crystal that really has none."], "caution": "The crystal's structure or ground state is in some doubt; see the notes after the results.", "structure": {"cell": {"a": 7.265, "b": 4.306, "c": 7.41, "beta": 110.04}, "sites": [["Na", "1a", 0, 0, 0], ["Na", "1f", 0, 0.5, 0.5], ["La", "1e", 0.5, 0.5, 0], ["Pu", "1g", 0.5, 0, 0.5], ["Se", "2m", 0.2587, 0, 0.7468], ["Se", "2n", 0.2624, 0.5, 0.2605]], "relaxed_in": "r²SCAN+rVV10", "starting_structure": "a calculated one from the Alexandria database"}, "values": {"filled_shells": {"La 5d": {"electrons_per_atom": 1.8, "centre_eV": null, "lower_mark_eV": null, "upper_mark_eV": -1.6}, "La 4f": {"electrons_per_atom": 0.2, "centre_eV": -1.63, "lower_mark_eV": -3.1, "upper_mark_eV": -0.8}, "Pu 6d": {"electrons_per_atom": 2.0, "centre_eV": null, "lower_mark_eV": null, "upper_mark_eV": -1.8}, "Pu 5f": {"electrons_per_atom": 5.3, "centre_eV": -0.53, "lower_mark_eV": -1.8, "upper_mark_eV": 0.0}, "Se 4p": {"electrons_per_atom": 4.8, "centre_eV": -2.19, "lower_mark_eV": -3.3, "upper_mark_eV": -1.3}}, "shares_within_0.3_eV_of_the_valence_band_top_percent": {"Pu 5f": 90, "Se 4p": 8, "La 5d": 1, "the rest": 1}, "shares_within_0.3_eV_of_the_conduction_band_bottom_percent": {"Pu 5f": 88, "Se 4p": 7, "La 5d": 2, "La 4f": 1, "Pu 6d": 1, "the rest": 2}, "shares_of_the_highest_filled_state_percent": {"Pu 5f": 82, "Se 4p": 16, "La 4f": 1, "the rest": 1}, "shares_of_the_lowest_empty_state_percent": {"Pu 5f": 93, "La 5d": 4, "Se 4p": 2, "the rest": 1}}, "ground_state": {"method": "r²SCAN+rVV10", "program": "our DFT code", "energy_above_hull_meV_per_atom": 2, "magnetic_order": "antiferromagnetic", "kind_of_order_is_decided_in_this_method": false}, "notes_on_the_results": {"notes": ["Part of La 5d lies far down, among the s bands, which pull its lower mark down to −10.9 eV, and can pull its centre too, which comes out at −3.20 eV, so neither is given as a value.", "Part of Pu 6d lies far down, among the s bands, which pull its lower mark down to −12.3 eV, and can pull its centre too, which comes out at −4.18 eV, so neither is given as a value.", "Energies are from the valence-band top, and states are counted down to −12 eV, or −17 for La 5d, Pu 6d and Se 4p. A shell may have gaps between its marks, so its centre is a mean and needn't be a level. Weight in a distant band can pull a mark far out, and the centre too.", "The remaining notes are on the crystal's structure and ground state.", "The ground state's moments on plutonium are the spins alone, without the orbital moments that spin–orbit coupling brings. The real moments on plutonium, and their order, may be quite different, or they may vanish.", "The magnetic order is undecided, since the lowest states are too close to rank with confidence.", "The gap depends on the order: in r²SCAN+rVV10 and on the same k-points, another state, with a net moment of 5.0 μB per formula unit, has a gap that is 0.30 eV narrower."]}, "run_times": {"this_property": ["Our DFT code, r²SCAN+rVV10 single point with density of states (16 atoms, 80 k-points, 8×8×8 k-mesh for the density of states, spin-polarised): 2.8 min on 16 vCPUs (Intel Xeon)."]}}